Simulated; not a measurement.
{"defect": "a vacancy of Si", "passivant": "4 N in place of 4 C beside it", "place": "3.2 Å into the 4H-SiC from interface 1, the Si face, (0001), of 4H-SiC under SiO₂", "stack": "SiO₂ on the polar faces of 4H-SiC", "series": ["N at one Si vacancy (at Si146, a vacancy of Si) in a stack of SiO₂ on the polar faces of 4H-SiC, by the number of passivating atoms"], "model": "The clean cell has 282 atoms and is 11.1 × 11.1 Å in the plane. It repeats 15 Å of 4H-SiC and 11 Å of amorphous SiO₂, with no vacuum. In the plane the 4H-SiC has r²SCAN's lattice constant (a = 3.078 Å). The film is one small, fully bonded network of about 2.2 g/cm³, which stands in for the glass. Interface 1 has 11 Si–O bonds to the film, with one C adatom on three Si. Interface 2 has eight C–Si and three C–O bonds to the film. The cell is one of 48 networks that were annealed by switching bonds under a model of springs, with eight H atoms on chosen sorts of site. The learned potential PET-MAD relaxed the lowest, and r²SCAN chose among eight for a low energy, a clean gap, a small field in the channel and a usual density. The cell was aged until 47 anneals and pushes with PET-MAD proposed nothing that r²SCAN put 0.01 eV lower. r²SCAN then relaxed its atoms and its period. A real interface has many local structures, and this is only one.", "method": "Plane-wave PAW DFT in our DFT code, with waves that fade out about a cutoff of 510 eV and end at 561, the one k-point (¼, ¼, ¼) and 0.01 eV of Gaussian smearing. The meta-GGA r²SCAN and the screened hybrid HSE06 each relaxed all the atoms, at a fixed lattice. The learned potential PET-MAD, which knows no charge, relaxed 80 starts of the bare defect and 100 with the passivant, and proposed their forms. Rough neutral single points, and then the relaxed states' orbitals, suggested which charges could be stable with the Fermi level between about -0.2 and 3.4 eV on HSE06's scale below. No charge past ±4 was tried, nor past ±2 in a cell that differs from the clean one only by an O atom or an added H. r²SCAN relaxed the likeliest forms, and any that were built by rule, with the charge +4, +2, +1, 0, −1, −2, −3 or −4 when bare and +2 or 0 with the passivant. In each charge that the bare defect or the passivated one held, it also relaxed any new form among the lowest two that another learned potential found from those forms and 32 or more distortions. For the bare and the passivated defect that search had two rounds, whose starts and forms are counted together, repeats included. The second had more and other distortions, and handed up to twice as many forms to r²SCAN. HSE06 relaxed the lowest of them, and further starts. Each charge's lowest state was then solved again with a free spin and a search for lower electronic states. A charge counts only if it stays at the defect, and its periodic images are removed by this study's own solution of Komsa and Pasquarello's model for layered dielectrics. The single points are only of the charges that HSE06 holds. So small a cell can't show a shallow level. A layer's band edges are calculated apart, in the same functional on a k-mesh, and lined up by the potential at its inner atoms. They are the bulk material's, and lack a thin layer's confinement, though a monolayer's are those of the lone sheet. A crystal's have r²SCAN's shift from spin–orbit coupling, which nothing else has, and a glass's lie in the tails of its bands. No energy has vibrations or temperature.", "known_errors": "Against 10 measured activation energies of H₂'s reaction with dangling bonds and of the H's loss, with zero-point terms, HSE06 was 0.35 eV off on average (16% of their size). That missed our marks, but beat predicting no change between like cases. The others' mean misses were: HISS 0.36 eV (17%), r²SCAN 0.39 eV (18%). At the Si and Ge of a channel, its barriers counted from H₂ in the gas were on average 0.33 eV too low (21%), and its energies to free an H atom 0.48 eV too high (18%). Some of the measured barriers count from H₂ dissolved in the oxide, which could move that first error by 0.1 eV (6%) either way. Those are all in Si, SiGe, SiC or SiO₂, and no other material's, passivant's or step's energy was checked. r²SCAN's anharmonic X–H stretches were on average 2.6% from 12 measured ones, some of them on free surfaces. That failed our check, as it did no better between like cases than predicting no change. Against 10 measured levels of dangling bonds at Si and SiC under SiO₂, HSE06 was 0.58 eV off on average (28% of the gap). That failed our check, as it did no better between like cases than predicting no change. On Si its +1/0 levels were on average 0.31 eV too low (28%), and its 0/−1 levels 0.13 eV too high (12%). On SiC those of a C adatom over a second-layer C, which may not be the measured centre, were 2.01 eV too high (62%). On the hollow site, which was tried afterwards, its +1/0 level was 0.43 eV too low (13%), and its 0/−1 level 0.92 eV too high (28%). Against 46 measured levels of main-group defects in bulk crystals, placed in the middle of such stacks' channels, HSE06 gave a value for 43, and was 0.13 eV off on average (7% of the gap). That missed our marks, but beat predicting no change between like cases. Against 24 measured levels of transition metals placed likewise, HSE06 was 0.18 eV off on average (13% of the gap). That passed our check. Against 9 measured levels in insulators, which are less surely assigned, HSE06 gave a value for 7, and was 0.54 eV off on average (8% of the insulator's calculated gap), mostly too low. That missed our marks, but beat predicting no change between like cases. Against 36 measured valence offsets at insulators, HSE06 was 0.73 eV off on average (36% of their size), mostly too low. That missed our marks, but beat predicting no change between like cases. HSE06's isotropic hyperfine couplings were a median of 22% from 9 measured ones. That missed our marks, but beat predicting no change between like cases. This stack's HSE06 barrier for holes from 4H-SiC into amorphous SiO₂, at its (0001) face, is 0.64 eV (23%) under the median of 4 laboratories' measurements, which span 1.1 eV. This stack's HSE06 barrier for electrons from the valence edge of 4H-SiC into amorphous SiO₂, at its (0001) face, is 0.72 eV (12%) under one laboratory's measurement. A 4×4 k-mesh moved r²SCAN's formation energies of seven defects by up to 0.03 eV (about 1%) in a stack on Si that is 12 Å wide, and a Si vacancy's by 0.18 eV (about 5%) in one of 11 Å. The search for forms had one round unless the method says two, and it can miss a lower one, above all in a glass. After one round, a harder search put some charge over 0.1 eV lower in r²SCAN in 18 of 70 random defects, by 0.55 eV on average (19% of those formation energies) and up to 1.3. After two, a third round did so in 8 of 50 others, by 0.47 eV on average (23% of those formation energies) and up to 1.0. A state with fewer than two unpaired electrons had our DFT code's light search for lower electronic states, and its standard one lowered none of 180 such states. In 139 defects, VASP's r²SCAN levels on the same structures differed by 0.02 eV on average (0.8% of the first layer's HSE06 gap). In 73 cases drawn at random, a wider search from another seed found a passivated form over 0.1 eV lower in r²SCAN for 21, by up to 3.44 eV (74% of its binding energy). In 69 cases, VASP's r²SCAN binding energy on the same structures differed by 0.03 eV on average (0.5%).", "notes": ["Bare: In HSE06's charge +2, +1 and 0 a neighbouring C has moved into the vacant site and left its own, which makes another defect. So a level between such a charge and another joins two different defects.", "Bare: In charge 0 the atoms ended in different forms in HSE06 and r²SCAN, so part of their difference is one of structure.", "Bare: At a level outside the gap of 4H-SiC, one of the two charges would in time give its carrier to those bands. It stays at the defect here, since this thin cell's gap is wider or its own atoms hold it.", "Bare: In r²SCAN charge 0 has another spin than in HSE06.", "With the passivant: Other charges were tried only in r²SCAN, which gave none that HSE06 took up. This cell can't show a shallow level."], "conventions": "Edges, levels and orbitals count from each functional's own valence edge of 4H-SiC, where that layer comes nearest to the bare defect. A built-in field makes that edge vary with depth, which moves any energy that changes the charge. A binding energy is what it takes to remove the passivant, and a reaction energy is negative where passivation gives energy off. A solid element has its r²SCAN structure, a dense k-mesh, and no spin unless it's Cr, Mn, Fe, Co or Ni. An energy at an edge or at mid-gap has the Fermi level there in 4H-SiC, and each defect in its lowest held charge. Atoms keep their numbers in the clean stack, added ones follow those, and z runs across the layers. Each near atom is at its periodic image nearest the defect, so a bond may cross the cell's edge. An IAO charge is an atom's charge in our DFT code's intrinsic atomic orbitals.", "band_edges_eV": {"HSE06": {"4H-SiC": {"valence": 0.0, "conduction": 3.13}, "amorphous SiO₂": {"valence": -2.13, "conduction": 5.34}}, "HISS": {"4H-SiC": {"valence": 0.0, "conduction": 3.67}, "amorphous SiO₂": {"valence": -2.51, "conduction": 6.03}}, "TASK": {"4H-SiC": {"valence": 0.0, "conduction": 2.96}, "amorphous SiO₂": {"valence": -1.97, "conduction": 6.53}}, "r²SCAN": {"4H-SiC": {"valence": 0.0, "conduction": 2.6}, "amorphous SiO₂": {"valence": -1.72, "conduction": 4.64}}, "G₀W₀ from HSE06, in the bulk crystal, on HSE06's scale, with no like correction to the defect's levels": {"known_error": "G₀W₀'s edges aren't shown to be better than the hybrids'. It has no vertex terms or vibrations, its gap of Si is 1.41 eV, or 26% over the 1.12 measured at room temperature, and a start from r²SCAN made seven crystals' gaps 6 to 15% narrower.", "4H-SiC": {"valence": -0.68, "conduction": 3.01}}}, "reaction_energy_at_mid-gap_eV": {"exchanging atoms with N₂ molecules and graphite": {"HSE06": -12.13, "HISS": -13.05, "r²SCAN": -12.57}}, "effect on the gap of 4H-SiC": {"bare, it has a deep level in the gap; with the passivant, it is neutral across the gap": ["HSE06", "HISS", "r²SCAN"]}, "lowest_held_charges_as_the_Fermi_level_rises_through_that_gap": {"bare": {"HSE06": ["+2", "+1", "−1", "−2", "−3"], "HISS": ["+2", "+1", "−1", "−2", "−3"], "TASK": ["+2", "+1", "−1", "−2", "−3", "−4"], "r²SCAN": ["+2", "+1", "−1", "−2", "−3"]}, "passivated": {"HSE06": ["0"], "HISS": ["0"], "r²SCAN": ["0"]}}, "charge_transition_levels_eV": {"bare": {"+2/+1": {"HSE06": 1.16, "HISS": 1.32, "TASK": 0.89, "r²SCAN": 0.78}, "+1/0, which are never the lowest together in HSE06": {"HSE06": 2.29, "HISS": 2.73, "TASK": 1.9, "r²SCAN": 1.6}, "+1/−1": {"HSE06": 1.87, "HISS": 2.01, "TASK": 1.16, "r²SCAN": 1.22}, "0/−1, which are never the lowest together in HSE06": {"HSE06": 1.45, "HISS": 1.29, "TASK": 0.41, "r²SCAN": 0.83}, "−1/−2": {"HSE06": 2.12, "HISS": 2.62, "TASK": 1.68, "r²SCAN": 1.72}, "−2/−3": {"HSE06": 2.75, "HISS": 3.11, "TASK": 2.4, "r²SCAN": 2.39}, "−3/−4": {"HSE06": 3.25, "HISS": 3.73, "TASK": 2.94, "r²SCAN": 2.89}}, "passivated": "No deep level was found."}, "agreement_of_the_functionals": {"all_give_the_reaction_with_the_elements_one_sign": true, "all_give_one_effect_on_the_gap": true}, "bare_at_mid-gap_in_HSE06": [{"charge": "+1", "net_spin_moment_mu_B": 1, "atoms": [{"atom": "C132", "bonds_angstrom": {"C130": 1.569, "Si147": 1.916, "Si149": 1.928, "Si117": 1.947}, "bond_angles_degrees": [100.8, 101.8, 105.9, 107.1, 119.4, 120.5], "iao_charge": -0.75, "iao_charge_in_the_clean_stack": -1.06}, {"atom": "C130", "bonds_angstrom": {"C132": 1.569, "C128": 1.577, "C161": 1.59}, "bond_angles_degrees": [117.6, 119.3, 119.8], "iao_charge": -0.04, "iao_charge_in_the_clean_stack": -1.06}, {"atom": "C128", "bonds_angstrom": {"C130": 1.577, "Si141": 1.919, "Si140": 1.932, "Si113": 1.952}, "bond_angles_degrees": [102.1, 102.4, 105.0, 105.6, 119.6, 120.5], "iao_charge": -0.75, "iao_charge_in_the_clean_stack": -1.06}, {"atom": "C161", "bonds_angstrom": {"C130": 1.59, "Si173": 1.899, "Si174": 1.923, "Si177": 1.935}, "bond_angles_degrees": [102.9, 103.1, 107.0, 110.3, 116.5, 116.7], "iao_charge": -0.79, "iao_charge_in_the_clean_stack": -1.08}, {"atom": "Si115", "bonds_angstrom": {"C103": 1.863, "C98": 1.864, "C101": 1.874}, "bond_angles_degrees": [109.2, 109.4, 112.2], "iao_charge": 0.84, "iao_charge_in_the_clean_stack": 1.05}, {"atom": "Si143", "bonds_angstrom": {"C129": 1.844, "C158": 1.853, "C127": 1.867}, "bond_angles_degrees": [106.8, 111.2, 113.5], "iao_charge": 0.9, "iao_charge_in_the_clean_stack": 1.07}, {"atom": "Si148", "bonds_angstrom": {"C134": 1.853, "C163": 1.868, "C135": 1.871}, "bond_angles_degrees": [107.0, 110.8, 113.7], "iao_charge": 0.89, "iao_charge_in_the_clean_stack": 1.07}], "distances_across_the_defect_angstrom": {"C132–C130": 1.57, "C130–C128": 1.58, "C130–C161": 1.59, "C132–C128": 2.69, "C132–C161": 2.73, "C128–C161": 2.73}, "new_bonds_angstrom": {"C128–C130": 1.58, "C130–C132": 1.57, "C130–C161": 1.59}, "broken_bonds_angstrom": {"Si115–C130": 3.6, "C130–Si143": 3.56, "C130–Si148": 3.54}, "largest_move_of_a_host_atom_angstrom": {"within 5 Å": 2.39, "beyond": 0.16}, "hirshfeld_spins": {"C130": 0.48}, "hyperfine_couplings_MHz": [{"atom": "C130", "isotope": "C-13", "isotropic": 123.2, "principal_values": [59.0, 59.1, 251.6]}, {"atom": "Si174", "isotope": "Si-29", "isotropic": -94.2, "principal_values": [-102.7, -90.1, -89.7]}, {"atom": "Si147", "isotope": "Si-29", "isotropic": -78.7, "principal_values": [-87.8, -74.9, -73.4]}, {"atom": "C161", "isotope": "C-13", "isotropic": -22.3, "principal_values": [-25.5, -23.8, -17.6]}], "localised_orbitals": [{"eV": 0.85, "spin": "up", "filling": 1.0, "share_on_the_near_atoms": 0.78, "largest_shares": {"C130": 0.35, "C132": 0.07, "C128": 0.07, "C161": 0.06}}, {"eV": 2.51, "spin": "down", "filling": 0.0, "share_on_the_near_atoms": 0.56, "largest_shares": {"Si115": 0.21, "Si148": 0.09, "Si143": 0.08, "C130": 0.06}}, {"eV": 2.56, "spin": "up", "filling": 0.0, "share_on_the_near_atoms": 0.53, "largest_shares": {"Si115": 0.22, "Si143": 0.12, "Si148": 0.11, "C101": 0.04}}, {"eV": 2.68, "spin": "up", "filling": 0.0, "share_on_the_near_atoms": 0.51, "largest_shares": {"Si148": 0.2, "Si143": 0.2, "Si115": 0.06, "C127": 0.05}}], "included_correction_for_periodic_images_eV": 0.08}], "passivated_in_HSE06": [{"charge": "0", "net_spin_moment_mu_B": 0, "atoms": [{"atom": "N283", "bonds_angstrom": {"Si149": 1.764, "Si147": 1.765, "Si117": 1.768}, "bond_angles_degrees": [115.2, 115.8, 116.6], "iao_charge": -1.05}, {"atom": "N284", "bonds_angstrom": {"Si143": 1.758, "Si148": 1.759, "Si115": 1.76}, "bond_angles_degrees": [114.8, 115.3, 115.4], "iao_charge": -1.05}, {"atom": "N285", "bonds_angstrom": {"Si141": 1.764, "Si140": 1.764, "Si113": 1.765}, "bond_angles_degrees": [115.1, 115.9, 116.0], "iao_charge": -1.05}, {"atom": "N286", "bonds_angstrom": {"Si173": 1.756, "Si177": 1.758, "Si174": 1.772}, "bond_angles_degrees": [115.4, 116.1, 122.1], "iao_charge": -1.06}], "new_bonds_angstrom": {"Si113–N285": 1.76, "Si115–N284": 1.76, "Si117–N283": 1.77, "Si140–N285": 1.76, "Si141–N285": 1.76, "Si143–N284": 1.76, "Si147–N283": 1.77, "Si148–N284": 1.76, "Si149–N283": 1.76, "Si173–N286": 1.76, "Si174–N286": 1.77, "Si177–N286": 1.76}, "largest_move_of_a_host_atom_angstrom": {"within 5 Å": 0.1, "beyond": 0.05}, "included_correction_for_periodic_images_eV": 0.0, "near_atoms_angstrom": {"N283": [0.47, 1.97, -0.73], "N285": [-1.95, -0.56, -0.75], "N284": [1.45, -1.41, -0.79], "N286": [0.03, 0.01, 2.26], "Si173": [-0.33, -1.7, 2.47], "Si147": [-0.83, 2.93, -0.02], "Si149": [2.08, 2.22, -0.06], "Si140": [-2.14, -2.17, -0.05], "Si148": [2.95, -0.79, -0.11], "Si117": [0.42, 1.75, -2.49], "Si141": [-2.99, 0.7, -0.08], "Si177": [1.71, 0.46, 2.51], "Si143": [0.91, -2.94, -0.11], "Si113": [-1.74, -0.51, -2.5], "Si115": [1.29, -1.25, -2.53], "Si174": [-1.3, 1.12, 2.59], "O257": [-0.13, -1.95, 4.08], "O241": [-1.64, 0.92, 4.2], "O222": [2.1, 0.5, 4.12], "C126": [2.57, 3.95, -0.63], "C125": [-0.45, 4.7, -0.59], "C123": [-3.84, -2.74, -0.64], "C134": [4.28, -1.94, -0.79], "C124": [-4.73, 0.24, -0.67], "C129": [2.09, -4.23, -0.78]}}], "charges_tried_and_not_held_with_the_passivant": {"r²SCAN": {"+2": "a hole lay in the stack's own filled states, wholly or in part"}}, "run_times": ["r²SCAN relaxation in our DFT code, 34 runs (281 to 282 atoms): 48 to 524 s each on 16 vCPUs (AMD EPYC, Intel Xeon).", "search of the defect's forms with the learned potential PET-MAD, 4 runs (281 atoms): 400 to 938 s each on 16 vCPUs (AMD EPYC, Intel Xeon).", "r²SCAN single point with a search for lower states in our DFT code, 9 runs (281 to 282 atoms): 85 to 473 s each on 16 vCPUs (AMD EPYC, AMD EPYC 9755).", "r²SCAN rough single points on the proposed forms in our DFT code, 5 runs (281 atoms): 38 to 106 s each on 16 vCPUs (AMD EPYC, AMD EPYC 9755, Intel Xeon 6975P-C).", "relaxations with a learned potential, and not DFT, 16 runs (281 atoms): 6 to 11 s each on one shared H100.", "HSE06 relaxation in our DFT code, 11 runs (281 to 282 atoms): 221 to 579 s each on 16 vCPUs (AMD EPYC).", "HSE06 single point with a search for lower states in our DFT code, 7 runs (281 to 282 atoms): 29 to 129 s each on one H200.", "HSE06 relaxation in our DFT code, 2 runs (281 atoms): 16 to 19 s each on one H100.", "HSE06 single point with a search for lower states in our DFT code, 2 runs (281 atoms): 30 to 32 s each on one H100.", "HISS single point with a search for lower states in our DFT code, 6 runs (281 to 282 atoms): 47 to 110 s each on one H200.", "HISS single point with a search for lower states in our DFT code, 3 runs (281 atoms): 51 to 98 s each on one H100.", "TASK single point with a search for lower states in our DFT code, 8 runs (281 to 282 atoms): 84 to 530 s each on 16 vCPUs (AMD EPYC).", "r²SCAN relaxation in our DFT code, 4 runs (281 atoms): 12 to 17 s each on one H100."]}